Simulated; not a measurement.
{"formula": "Ce2Ni3AuSn4", "space_group": "P-4m2", "property": "vacancy", "of": {"defect": "Ni vacancy", "charge": 0}, "method": {"name": "r²SCAN supercell, relaxed in a fixed cell", "program": "dft", "known_error": "In 25 pure metals the vacancy's energy was 0.3 eV from the measured one on average and up to 1.1 eV off; no alloy or metallic compound was checked, and of magnetic compounds only two oxides, whose O vacancies were 0.3 and 0.9 eV too high."}, "notes": ["An element's sites are numbered in the order in which the structure lists them.", "The values leave out spin–orbit coupling.", "The remaining notes are on the crystal's structure and ground state.", "r²SCAN leaves the 4f electron of trivalent Ce at the Fermi level, which can make an insulator a metal. A partly filled 4f shell has several states in r²SCAN, and a calculation can end in one that is up to 0.1 eV per atom above the lowest.", "r²SCAN can give a metal moments that are too large, or that the real one lacks, and can choose the wrong order."], "structure": {"cell": {"a": 4.49, "c": 10.326}, "sites": [["Ce", "2g", 0, 0.5, 0.2484], ["Ni", "1a", 0, 0, 0], ["Ni", "2g", 0, 0.5, 0.619], ["Au", "1b", 0.5, 0.5, 0], ["Sn", "1c", 0.5, 0.5, 0.5], ["Sn", "1d", 0, 0, 0.5], ["Sn", "2g", 0, 0.5, 0.8591]], "relaxed_in": "r²SCAN", "starting_structure": "a guess, made by putting other elements into a known structure and scaling its cell"}, "values": {"formation_energy_with_its_atom_put_in_its_element_eV": null, "element_as": null, "change_of_net_moment_muB": null}, "ground_state": {"method": "r²SCAN", "program": "dft", "energy_above_hull_meV_per_atom": 30, "magnetic_order": "antiferromagnetic"}, "notes_on_the_results": {"notes": ["Its energy isn't settled. The relaxation of its likeliest form didn't finish, and that may lie lower than the rest. Its run on the final, finer k-points didn't finish, which leaves only its energy on the relaxation's. It changes the moments of atoms over 5.2 Å away by up to 2.0 μB, so the supercell has left the crystal's magnetic state. On the supercell's k-points the crystal doesn't keep its own moments. In a supercell of 80 atoms that repeats every 12.7 Å, the calculation gave 0.18 eV for the vacancy on Ni1, against ferromagnetic fcc Ni (space group Fm-3m). A lone vacancy's energy in this crystal may be very different, so nothing here counts as a value. A learned potential (PET-OMat) gave DFT its first guess."]}, "run_times": {"this_property": ["The learned potential PET-OMat, relaxations of a supercell with a vacancy (79 atoms, 2 defect positions): 60 s on 16 vCPUs (Intel Xeon).", "r²SCAN relaxation in a fixed cell, with its SCF unconverged, 3 runs (16 k-points, spin-polarised): from 74 min (80 atoms) to 2.1 h (79 atoms) on 16 vCPUs (Intel Xeon), summing to 5.0 h.", "r²SCAN relaxation in a fixed cell, out of memory, 2 runs (16 k-points, spin-polarised): 2 s (79 atoms) and 3 s (80 atoms) on 32 vCPUs (AMD EPYC).", "r²SCAN relaxation in a fixed cell, unfinished (79 atoms, 16 k-points, spin-polarised): 5.0 h on 16 vCPUs (Intel Xeon).", "r²SCAN relaxation in a fixed cell (79 atoms, 16 k-points, spin-polarised, 4 steps): 3.3 h on 32 vCPUs (AMD EPYC).", "r²SCAN relaxation in a fixed cell (80 atoms, 16 k-points, spin-polarised, 4 steps): 2.4 h on 16 vCPUs (Intel Xeon).", "r²SCAN single point, 2 runs (20 atoms, spin-polarised): 88 s (64 k-points) and 10 min (500 k-points) on 16 vCPUs (AMD EPYC).", "r²SCAN single point, with its SCF unconverged (79 atoms, 16 k-points, spin-polarised): 1.9 h on 16 vCPUs (Intel Xeon).", "r²SCAN single point, out of memory (79 atoms, 16 k-points, spin-polarised): 3 s on 16 vCPUs (AMD EPYC).", "r²SCAN single point, out of memory (79 atoms, 5×5×5 k-mesh, spin-polarised): 61 s on 32 vCPUs (Intel Xeon).", "r²SCAN single point, unfinished (79 atoms, 16 k-points, spin-polarised): 5.0 h on 16 vCPUs (Intel Xeon).", "Together these used 418 vCPU-hours.", "Its runs, timed or not, include those on the perfect crystal, but not any shared ones behind its element's energy."]}}